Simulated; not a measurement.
{"formula": "La4Cu3MoO12", "space_group": "P2_1/m", "property": "band gap and magnetic moments under pressure", "method": {"name": "r²SCAN, from cells of slightly less and more volume with the shape and atoms relaxed, at 0 K", "program": "dft", "known_error": "In our tests of r²SCAN on nine mostly stiff crystals without moments, the gap's dE/d ln V was on average 1.0 eV from the measured one and its dE/dP 7 meV per GPa, though a soft crystal's error per GPa can be many times that, and those tests say nothing of a magnet's slopes."}, "notes": ["The remaining notes are on the crystal's structure and ground state.", "r²SCAN can choose the wrong magnetic order, or give one to a crystal that really has none."], "caution": "Some of these results are doubtful; see the notes after them.", "values": {"gap_slope_with_pressure_meV_per_GPa": -1.4, "gap_slope_with_log_volume_eV": 0.16, "least_direct_gap_slope_with_log_volume_eV": 0.16, "log_moment_slope_with_log_volume": 0.18, "hydrostatic_bulk_modulus_GPa": 115}, "structure": {"cell": {"a": 6.903, "b": 10.875, "c": 7.953, "beta": 90.03}, "sites": [["La", "4f", 0.2384, -0.0007, 0.1303], ["La", "4f", 0.2498, 0.0033, 0.6202], ["Cu", "2e", 0.4598, 0.25, 0.3668], ["Cu", "2e", 0.8905, 0.25, 0.1622], ["Cu", "2e", 0.8894, 0.25, 0.5863], ["Mo", "2e", 0.4185, 0.25, 0.8786], ["O", "2e", 0.2869, 0.25, 0.0766], ["O", "2e", 0.2868, 0.25, 0.6808], ["O", "2e", 0.6826, 0.25, 0.8762], ["O", "2e", 0.7423, 0.25, 0.3741], ["O", "4f", 0.0825, 0.5839, 0.8716], ["O", "4f", 0.0845, 0.5851, 0.3786], ["O", "4f", 0.4155, 0.0847, 0.3729], ["O", "4f", 0.4182, 0.0752, 0.8778]], "relaxed_in": "r²SCAN", "starting_structure": "a calculated one from the Materials Project"}, "ground_state": {"method": "r²SCAN", "program": "dft", "energy_above_hull_meV_per_atom": 21, "band_gap_eV": 0.94, "magnetic_order": "antiferromagnetic", "kind_of_order_is_decided_in_this_method": false}, "notes_on_the_results": {"notes": ["With 2% less and more volume (steps of 0.02 in ln V), and the shape and atoms relaxed, in the same magnetic order, the pressure changes by +2.41 and −2.20 GPa, which is a bulk modulus of 115 GPa. Each 1% of volume changes a by 0.41%, b by 0.18% and c by 0.41%, and the angles too.", "The r²SCAN gap changes by −4 meV when squeezed and by +3 meV when stretched, so dE/d ln V is 0.16 eV and dE/dP is −1.4 meV per GPa.", "The gap stays direct, so the least direct gap has nearly the same slope.", "The integral of the spin density's size, which is 0.13 μB per atom, changes by −0.36% when squeezed and by +0.36% when stretched, so d ln m/d ln V is 0.18.", "A slope of under 1 eV in the volume is within the method's error, so even its sign is unsure.", "The remaining notes are on the crystal's structure and ground state.", "The magnetic order is undecided, since the lowest states are too close to rank with confidence.", "A non-collinear magnetic order, of which none was calculated, is likely to be lower.", "Without a U, the gap in r²SCAN of a compound with moments on an open d shell can be several times too narrow."]}, "run_times": {"this_property": ["r²SCAN relaxation in a fixed cell, 7 runs (40 atoms, 72 k-points, spin-polarised): from 2.4 min (3 steps) to 8.6 min (6 steps) on 16 vCPUs (AMD EPYC), summing to 30 min.", "r²SCAN single point with band energies, 3 runs (40 atoms, 72 k-points, bands at 41 k-points, spin-polarised): 1.9 to 2.3 min each on 16 vCPUs (AMD EPYC), summing to 6.3 min.", "Together these used 9.7 vCPU-hours."]}}